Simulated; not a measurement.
{"formula": "Y3InSe2", "space_group": "Immm", "property": "Bader charges", "method": {"name": "r²SCAN+rVV10, with Bader's analysis of the density", "program": "our DFT code", "known_error": "In our tests on over 100 crystals, our DFT code's and VASP's mean charges of an element differed by 0.01 e in the median, and by about 0.3 e at most, in perchlorates, where our DFT code's match a calculation with all the electrons."}, "notes": ["A Bader charge is not an oxidation state: in a salt it's usually smaller, and in an alloy it also counts how the atoms share the space.", "Our own script averages the atoms' charges, and gives any maximum of the density on a bond between two like atoms of a non-metal or metalloid to those atoms.", "Electrons between the atoms, as in an electride, count as an atom's unless the density has a maximum there."], "structure": {"cell": {"a": 4.02, "b": 5.93, "c": 12.911}, "sites": [["Y", "2a", 0, 0, 0], ["Y", "4i", 0, 0, 0.3251], ["In", "2d", 0.5, 0, 0.5], ["Se", "4j", 0.5, 0, 0.1658]], "relaxed_in": "r²SCAN+rVV10", "starting_structure": "a calculated one from the Alexandria database"}, "values": {"mean_charges_e": {"Y": 1.67, "In": -1.87, "Se": -1.58}, "mean_basin_volumes_Å3": {"Y": 16.8, "In": 39.1, "Se": 32.2}}, "ground_state": {"method": "r²SCAN+rVV10", "program": "our DFT code", "energy_above_hull_meV_per_atom": 12, "magnetic_order": "none"}, "run_times": {"this_property": ["Our DFT code, r²SCAN+rVV10 single point with Bader charges (6 atoms, 576 k-points): 23 s on 4 vCPUs (AMD EPYC)."]}}